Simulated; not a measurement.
{"formula": "Cs3NpO2Cl4", "space_group": "C2/c", "property": "refractive index and optical absorption", "method": {"name": "r²SCAN+rVV10 by independent particles, moved to HSE06's gap, without excitons, local fields, phonons or spin–orbit coupling", "program": "dft", "known_error": "We have no test on magnets, and in our tests on 54 other crystals with direct gaps over 1.2 eV, it missed the refractive index measured below the gap by 3% on average."}, "notes": ["Spin–orbit coupling, which is left out, splits a partly filled f shell, and may change the gap and this spectrum markedly.", "The onsets share the error of HSE06's gap. We have no test on such magnets, and in our tests on four magnetic dioxides of actinides HSE06 missed the measured gap by 0.3 eV on average.", "Coordinates of k are in the reciprocal axes of the conventional cell.", "The remaining notes are on the crystal's structure and ground state.", "A partly filled 5f shell has several states in r²SCAN, and a calculation can end in one that is up to 0.1 eV per atom above the lowest, with another gap and another ranking of the magnetic orders.", "The ground state's moments on neptunium are the spins alone, without the orbital moments that spin–orbit coupling brings. The real moments on neptunium, and their order, may be quite different, or they may vanish.", "r²SCAN puts the filled 5f levels of neptunium too high and the empty ones too low, so the real gap may be much wider than r²SCAN's, as it was by 1.5 to 2 eV in our tests of three dioxides.", "With spin–orbit coupling a gap in r²SCAN+rVV10 is usually too narrow, so it needn't be nearer the real one than the gap without.", "r²SCAN+rVV10 can choose the wrong magnetic order, or give one to a crystal that really has none."], "caution": "The crystal's structure or ground state is in some doubt; see the notes after the results.", "structure": {"cell": {"a": 15.575, "b": 7.166, "c": 12.657, "beta": 117.57}, "sites": [["Cs", "4e", 0, 0.0741, 0.25], ["Cs", "8f", 0.1508, 0.3102, 0.6274], ["Np", "4c", 0.25, 0.25, 0], ["O", "8f", 0.1983, 0.1053, 0.8665], ["Cl", "8f", 0.0959, 0.1793, 0.0468], ["Cl", "8f", 0.1533, 0.4442, 0.3641]], "relaxed_in": "r²SCAN+rVV10", "starting_structure": "a measured one from the Crystallography Open Database"}, "values": {"refractive_index_at_long_wavelengths": 1.63, "electronic_permittivity": 2.66, "refractive_index_at_589_nm": 1.65, "refractive_index_at_589_nm_by_polarisation": {"at 8° from a": 1.63, "along b": 1.65, "nearly perpendicular to the ab plane": 1.67}, "birefringence_at_long_wavelengths": 0.04, "birefringence_at_589_nm": 0.04, "abbe_number": 58, "onset_of_direct_absorption_at_1_per_μm_eV": 6.15, "onset_above_band_gap_eV": 2.08, "onset_of_direct_absorption_at_10_per_μm_eV": 6.34, "direct_absorption_at_589_nm_per_μm": 0, "efficiency_of_an_ideal_solar_cell_0.5_μm_thick_by_direct_absorption_percent": 0.0}, "ground_state": {"method": "r²SCAN+rVV10", "program": "dft", "energy_above_hull_meV_per_atom": 11, "magnetic_order": "ferromagnetic", "kind_of_order_is_decided_in_this_method": false}, "notes_on_the_results": {"notes": ["Every transition is moved up by 2.14 eV, which makes the least direct gap 4.07 eV, as in HSE06. That is also its band gap.", "The transition across r²SCAN+rVV10's least direct gap, at a point near k = (1, 0.27, 0), is forbidden or nearly so: its Kane energy 2|p|²/m is under 0.01 eV. No transition at that point up to 3.0 eV higher has a mean Kane energy of 1 eV.", "Direct absorption that is under 1 per μm, but can still matter in a thick piece, begins at the least direct gap of 4.07 eV.", "The polarisations' onsets lie close together: their spread, from where one reaches 1 per μm to where all do, is 0.04 eV.", "Up to 11 eV, the mean ε₂, smoothed, has peaks of 0.70 at 6.5 eV, 0.67 at 7.6 eV, 0.75 at 8.3 eV and 3.3 at 9.0 eV.", "The shift exceeds the gap that it corrects, so the strength of the absorption near the edge is uncertain. Where that absorption is strong, the index is uncertain too, even at long wavelengths. In a magnet one shift for all transitions is crude, and those within an ion's own shell, which colour many such crystals, are missing. With Np, spin–orbit coupling could lower the edge by anything from almost nothing to about 1.2 eV, depending on which states form it. If p, d or f levels of Np form a band edge, spin–orbit coupling mixes them, which can brighten a weak or forbidden transition, though not one that parity forbids. r²SCAN+rVV10 misplaces the f levels of Np, so the transitions from or to them are unreliable.", "The remaining notes are on the crystal's structure and ground state.", "The magnetic order is undecided, since the lowest states are too close to rank with confidence. The spins lie 7.2 Å or more apart and hardly couple, so they would be paramagnetic at all but the lowest temperatures."]}, "run_times": {"this_property": ["HSE06 single point with band energies (20 atoms, 12 k-points, bands at 6 k-points, spin-polarised): 18 min on 16 vCPUs (AMD EPYC).", "HSE06 single point with band energies (20 atoms, 12 k-points, bands at 6 k-points, spin-polarised): 6.0 min on 32 vCPUs (AMD EPYC).", "PBEsol+U single point, 3 runs (20 atoms, 4 k-points, spin-polarised): 17 s to 2.0 min each on 4 vCPUs (AMD EPYC), summing to 2.7 min.", "PBEsol+U search for the lowest filling of the orbitals (20 atoms, 4 k-points, spin-polarised, light settings): 3.5 min on 4 vCPUs (AMD EPYC).", "r²SCAN+rVV10 single point with independent-particle optics, 2 runs (20 atoms, 72 k-points, spin-polarised): 9.1 min (1 k-point for the optics, 63 empty bands) and 36 min (133 empty bands) on 16 vCPUs (AMD EPYC).", "Together these used 20 vCPU-hours."]}}